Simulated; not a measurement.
{"formula": "PbTi(PO4)2", "space_group": "C2/c", "property": "spin–orbit splittings at the band edges", "method": {"name": "r²SCAN with spin–orbit coupling", "program": "dft", "known_error": "In our tests on 11 semiconductors with no atom heavier than tellurium, r²SCAN's split-off energies were typically 5% under the measured ones (in Carrier and Wei, arXiv:cond-mat/0403409), while its gaps are usually too narrow, and its spin splittings have had only one test against measurement (Sakano et al., arXiv:1205.3005)."}, "notes": ["The bands, and so the gap, were made self-consistent with spin–orbit coupling, with no atom moved.", "The crystal has an inversion, which with time reversal keeps every level twofold, so no band's spins are split.", "Coordinates of k are in the reciprocal axes of the conventional cell.", "The remaining notes are on the crystal's structure and ground state.", "In a wide-gap oxide of Ti, V, Nb, Ta, Mo or W, the gap in r²SCAN is typically 0 to 15% below the measured edge of absorption, by our tests."], "values": {"r²SCAN_gap_without_the_coupling_eV": 3.08, "r²SCAN_gap_with_the_coupling_eV": 3.07, "valence_top_at": "near k = (0.75, 0, 0.1)", "conduction_bottom_at": "Γ", "valence_spin_splitting_meV": 0, "valence_spin_splitting_coefficient_α_eV_Å": 0, "conduction_spin_splitting_meV": 0, "conduction_spin_splitting_coefficient_α_eV_Å": 0}, "structure": {"cell": {"a": 16.72, "b": 5.18, "c": 8.249, "beta": 116.22}, "sites": [["Pb", "4e", 0, 0.662, 0.25], ["Ti", "4c", 0.25, 0.25, 0], ["P", "8f", 0.1441, 0.2374, 0.2585], ["O", "8f", 0.0505, 0.2923, 0.1137], ["O", "8f", 0.1478, 0.0247, 0.8511], ["O", "8f", 0.169, 0.4551, 0.4025], ["O", "8f", 0.2142, 0.2313, 0.1865]], "relaxed_in": "r²SCAN", "starting_structure": "a calculated one from the Materials Project"}, "ground_state": {"method": "r²SCAN", "program": "dft", "energy_above_hull_meV_per_atom": 0, "magnetic_order": "none"}, "notes_on_the_results": {"notes": ["Without the coupling, neither edge is a threefold level that lies clear of the other bands, so no split-off energy is given."]}, "run_times": {"this_property": ["r²SCAN+SOC single point with band energies (24 atoms, 36 k-points, with a search for the band edges over many further k-points): 25 s on 16 vCPUs (AMD EPYC)."]}}